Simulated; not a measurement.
{"formula": "La2MgFeC", "space_group": "P4/mmm", "property": "magnetocrystalline anisotropy and orbital moments", "method": {"name": "r²SCAN with spin–orbit coupling, in the projected form, by second variation, summed by tetrahedra", "program": "dft", "known_error": "On 20 ferromagnetic metals in our tests, given their measured structures and orders, it had the measured easy direction for 16 and the anisotropy constant within a factor of two for 10, but another order can reverse its sign. r²SCAN has no unique form for spins that can tilt. On 60 random magnets with small cells, in the DFT code but with smearing, older PAW data and coarser k-meshes, the spin–orbit part in its multicollinear form, which we trust less, differed from the projected form's by a median of 21%, and had the other sign for 6. In the projected form, second variation came within 10% of self-consistent runs for 56 of the 58 of those that had both."}, "notes": ["In the calculated order, spins are opposed in all of the Fe–Fe pairs at 3.80 Å and in none at 5.47 Å. The real crystal's pattern can be another.", "The anisotropy is for 0 K, and includes the dipolar energy. We haven't tested the orbital moments against measurements.", "The remaining notes are on the crystal's structure and ground state.", "r²SCAN puts the magnetic metals Cr, Fe and Co too low in energy beside many of their compounds, so one that has been made can seem unstable, most of all where that element is among its competing phases.", "r²SCAN can give a metal moments that are too large, or that the real one lacks, and can choose the wrong order."], "values": {"anisotropy_constant_MJ_per_m3": -1.05, "anisotropy_energy_meV_per_magnetic_atom": -0.74, "easy_plane_at_right_angles_to": "c", "direction_is_clear_of_the_k_point_error": true, "orbital_moments_μB": {"spins along c": {"Fe": 0.051}, "spins along a": {"Fe": 0.036}}}, "structure": {"cell": {"a": 5.47, "c": 3.799}, "sites": [["La", "2e", 0, 0.5, 0.5], ["Mg", "1a", 0, 0, 0], ["Fe", "1c", 0.5, 0.5, 0], ["C", "1d", 0.5, 0.5, 0.5]], "relaxed_in": "r²SCAN", "starting_structure": "a calculated one from the Alexandria database"}, "ground_state": {"method": "r²SCAN", "program": "dft", "energy_above_hull_meV_per_atom": 92, "magnetic_order": "antiferromagnetic"}, "notes_on_the_results": {"notes": ["Spin–orbit coupling is added to the collinear state by second variation. In r²SCAN the spin moments within atomic spheres are Mg ±0.06, Fe ±2.12 μB.", "The spins lie in the plane at right angles to c. Along c they cost 0.74 meV per magnetic atom more, so K = −1.05 MJ/m³, to within about 0.19 from the k-points and how they are summed.", "In meV per magnetic atom, the energy along a less that along c is made of −0.46 from spin–orbit coupling in second variation with smearing, −0.27 from removing the smearing and −0.01 from the dipolar fields between the atoms (without a sample's shape). Half the change in each element's spin–orbit energy is La −0.33, Mg +0.01, Fe −0.14, C +0.00. That splits what two elements cause together equally between them, and would add up to the first part if second order were exact. The shares leave out what removing the smearing adds, so they are at best a rough guide to which element causes the anisotropy.", "Orbital moments are means over a site's atoms, projected on orthogonalised (Löwdin) atomic orbitals, in second variation, and positive where parallel to the atom's spin.", "The dipolar part is summed over the spin density of the run without spin–orbit coupling. It leaves out each atom's field on itself, taking an atom to be all the points that lie nearest to it. With touching spheres as the atoms, it would be −0.02 meV per magnetic atom, in place of −0.01.", "In its projected form, r²SCAN sees the spin density only along the direction that is being tested, so a tilt of the spins away from that direction has no exchange field.", "The finest k-mesh has 6,615 points. The directions' energies are summed on it by tetrahedra, which have no smearing but converge more slowly with the k-mesh. The density, the spin and orbital moments and the elements' shares have a Gaussian smearing of 0.1 eV. The PAW data and the cutoff, of 561 eV, are the defaults of the DFT code."]}, "run_times": {"this_property": ["r²SCAN single point (10 atoms, 245 k-points, spin-polarised): 28 s on 4 vCPUs (Intel Xeon).", "NumPy and SciPy, dipolar sum over the spin density: 7 s on 4 vCPUs (Intel Xeon).", "r²SCAN single point with force-theorem magnetic anisotropy, continued from the converged state, 2 runs (10 atoms, 245 k-points, spin-polarised): 5.6 min (1,960-point k-mesh for the non-self-consistent bands) and 9.3 min (6,615-point k-mesh for the non-self-consistent bands) on 4 vCPUs (Intel Xeon).", "Together these used 62 vCPU-minutes."]}}